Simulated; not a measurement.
{"formula": "YPd9In2", "space_group": "P4/mmm", "property": "relaxed structure and formation energy", "method": {"name": "r²SCAN", "program": "dft", "known_error": "On alloys and other crystals with few anions or none in our tests, it missed measured formation enthalpies by 0.05 eV per atom and volumes by 1.5% on average. Its competing phases and elements may have used any of our builds. Put on one zero, their energies agreed within 0.13 meV per atom in nine of ten, but about one magnetic run in fifty ended in another state."}, "notes": ["A learned potential took the relaxation's first steps, and DFT finished it. No distortion of lower symmetry was looked for, except any that an order of spins or orbitals brings, so the crystal may be unstable against one.", "The hull is built from a list of measured and predicted phases of these elements, in the same method. Most of those were relaxed by a learned potential and then loosely by DFT, which in a few left the potential's cell as it was.", "In our tests the cohesive energies of 22 transition metals missed by 0.4 eV per atom on average, and a compound carries its elements' errors in proportion.", "The states at the Fermi level are averaged over about 0.1 eV.", "A label such as Pd1 counts that element's sites, in the structure's order.", "The formation energy is relative to hcp Y (ferromagnetic in r²SCAN, unlike the real metal; the moments lower that metal by about 40 meV per Y atom), fcc Pd (ferromagnetic in r²SCAN, unlike the real metal; the moments lower that metal by about 10 meV per Pd atom) and tetragonal In.", "Our list of phases has no other structure of this formula, so none was compared."], "values": {"formation_energy_eV_per_atom": -0.609, "energy_above_hull_meV_per_atom": 20, "cohesive_energy_eV_per_atom": 4.43, "band_gap_eV": 0.0, "states_at_fermi_level_per_eV_per_atom": 0.66, "unenhanced_sommerfeld_coefficient_mJ_per_K2_per_mol_of_atoms": 1.57, "density_g_per_cm3": 10.77, "volume_Å3_per_atom": 16.4, "magnetic_order": "none", "dimensions_of_bonding": 3, "is_polar": false, "nearest_neighbours_Å": {"Pd–Pd": 2.8, "Pd–In": 2.81, "Y–Pd": 2.86}, "neighbours": {"Y": "12 Pd (4 at 2.86 and 8 at 2.91 Å) [cuboctahedron]", "Pd1": "4 Y at 2.86 Å and 8 Pd at 2.91 Å [cuboctahedron]", "Pd2": "4 In at 2.81 Å and 8 Pd (4 at 2.84 and 4 at 2.86 Å) [cuboctahedron]", "Pd3": "8 Pd (4 at 2.80 and 4 at 2.84 Å) and 4 In at 2.86 Å [cuboctahedron]", "Pd4": "8 Pd (2 at 2.80, 4 at 2.86 and 2 at 2.91 Å), 2 In at 2.83 Å and 2 Y at 2.91 Å [cuboctahedron]", "In": "12 Pd (4 at 2.81, 4 at 2.83 and 4 at 2.86 Å) [cuboctahedron]"}, "shortest_distances_of_other_pairs_Å": {"In–In": 3.9}, "lowest_mixture_of_other_formulas": [{"formula": "Pd3In", "space_group": "I4/mmm", "share_of_atoms": 0.667, "formation_energy_eV_per_atom": -0.503, "structure_is_from": "the Materials Project"}, {"formula": "YPd3", "space_group": "Pm-3m", "share_of_atoms": 0.333, "formation_energy_eV_per_atom": -0.883, "structure_is_from": "the Materials Project"}], "energy_above_that_mixture_meV_per_atom": 20}, "structure": {"cell": {"a": 4.042, "c": 12.046}, "sites": [["Y", "1a", 0, 0, 0], ["Pd", "1c", 0.5, 0.5, 0], ["Pd", "2e", 0, 0.5, 0.5], ["Pd", "2h", 0.5, 0.5, 0.3347], ["Pd", "4i", 0, 0.5, 0.1734], ["In", "2g", 0, 0, 0.338]], "relaxed_in": "r²SCAN", "before_relaxation": {"source": "a calculated one from the Alexandria database", "space_group": "P4/mmm", "cell": {"a": 4.073, "c": 12.209}, "sites": [["Y", "1a", 0, 0, 0], ["Pd", "1c", 0.5, 0.5, 0], ["Pd", "2e", 0, 0.5, 0.5], ["Pd", "2h", 0.5, 0.5, 0.3347], ["Pd", "4i", 0, 0.5, 0.1729], ["In", "2g", 0, 0, 0.3384]]}}, "notes_on_the_results": {"notes": ["The relaxed crystal is itself among the listed phases, one from Alexandria.", "No lower state came from starting with parallel spins."]}, "run_times": {"relaxation_and_ground_state": ["The learned potential PET-MAD, first guess at the structure, which DFT may not use (12 atoms): 20 s on 4 vCPUs (AMD EPYC).", "r²SCAN single point, 5 runs (12 atoms): from 12 s (50 k-points, spin-polarised) to 66 s (432 k-points) on 4 vCPUs (AMD EPYC), summing to 3.0 min.", "r²SCAN relaxation (12 atoms, 243 k-points, 4 steps): 8 s on 16 vCPUs (AMD EPYC).", "r²SCAN single point with band energies (12 atoms, 256 k-points, bands at 115 k-points): 11 s on 16 vCPUs (AMD EPYC).", "Together these used 19 vCPU-minutes."]}}